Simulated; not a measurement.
{"formula": "SrNdCuS3", "space_group": "Pnma", "property": "electric field gradients and quadrupole couplings", "method": {"name": "r²SCAN", "program": "our DFT code", "known_error": "In our tests on 74 crystals, 83 quadrupole couplings of various elements lay typically 10% from the measured ones, and within 25% four times in five, though small ones can be far off."}, "notes": ["The gradients are for atoms at rest. Vzz is the tensor's principal value of largest size. A coupling is the size of eQVzz/h, for the isotope's tabulated quadrupole moment Q (Stone, IAEA, INDC(NDS)-0833, 2021). A site's number counts its element's sites in the structure's order.", "Any hyperfine field from the 4f moments of Nd is left out.", "The remaining notes are on the crystal's structure and ground state.", "Nd is calculated as trivalent, with its 4f electrons held in the core, so their moment and levels are left out. Its PAW file is pslibrary's, regenerated with an added f projector that was set by agreement with VASP.", "r²SCAN puts Cu's and Ag's filled d levels too high, so such a compound's gap is typically 0.6 to 1.1 eV too narrow, and can close."], "caution": "The crystal's structure or ground state is in some doubt; see the notes after the results.", "values": {"sites": {"Sr": {"Vzz_1e21_V_per_m2": -1.47, "asymmetry": 0.54, "isotope": "87Sr", "quadrupole_coupling_size_MHz": 10.9, "highest_NQR_line_MHz": 1.77}, "Nd": {"Vzz_1e21_V_per_m2": null}, "Cu": {"Vzz_1e21_V_per_m2": -0.88, "asymmetry": 0.25, "Vzz_axis": "at 13° to its shortest bond (to S)", "isotope": "63Cu", "quadrupole_coupling_size_MHz": 4.67, "highest_NQR_line_MHz": 2.36}, "S1": {"Vzz_1e21_V_per_m2": 4.48, "asymmetry": 0.16, "isotope": "33S", "quadrupole_coupling_size_MHz": 7.53, "highest_NQR_line_MHz": 3.78}, "S2": {"Vzz_1e21_V_per_m2": 4.89, "asymmetry": 0.72, "isotope": "33S", "quadrupole_coupling_size_MHz": 8.21, "highest_NQR_line_MHz": 4.45}, "S3": {"Vzz_1e21_V_per_m2": 3.99, "asymmetry": 0.08, "isotope": "33S", "quadrupole_coupling_size_MHz": 6.7, "highest_NQR_line_MHz": 3.35}}}, "structure": {"cell": {"a": 10.662, "b": 4.006, "c": 12.937}, "sites": [["Sr", "4c", 0.2089, 0.25, 0.0036], ["Nd", "4c", 0.4819, 0.25, 0.769], ["Cu", "4c", 0.2695, 0.25, 0.2772], ["S", "4c", 0.1098, 0.25, 0.3996], ["S", "4c", 0.2399, 0.25, 0.6745], ["S", "4c", 0.4502, 0.25, 0.379]], "relaxed_in": "r²SCAN", "starting_structure": "a calculated one from the Materials Project"}, "ground_state": {"method": "r²SCAN", "program": "our DFT code", "energy_above_hull_meV_per_atom": 0, "magnetic_order_without_4f_moments": "none"}, "notes_on_the_results": {"notes": ["In 10²¹ V/m², Vzz comes out as +4.94 (asymmetry 0.09) at Nd. That isn't given as a value, since the 4f electrons are frozen as a round shell, which leaves out their own gradient.", "By Löwdin's projections, Cu's d orbitals hold 9.77 electrons, and dxy + dx²−y² − (dxz + dyz)/2 − dz² is +0.02, with z along the axis of Vzz. These counts move charge from anions to cations, so they compare only between sites with like neighbours, and to about 0.03 electron. A positive imbalance makes Vzz more positive, but uneven p orbitals, which aren't counted, often outweigh it.", "The remaining notes are on the crystal's structure and ground state.", "Learned potentials relaxed some other structures of this formula and put them higher, and DFT didn't calculate them, so one may still be lower."]}, "run_times": {"this_property": ["Our DFT code, r²SCAN single point with electric field gradients (24 atoms, 84 k-points): 12 s on 16 vCPUs (AMD EPYC).", "Our DFT code, r²SCAN single point (24 atoms, 84 k-points): 25 s on 16 vCPUs (AMD EPYC).", "Together these used 9.9 vCPU-minutes."]}}